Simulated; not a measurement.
{"formula": "Tl2Cu2SnS4", "space_group": "Ibam", "property": "relaxed structure and ground state", "method": {"name": "MS2", "program": "VASP 6.6.1", "in_general": "The crystal is relaxed with density functional theory in VASP, a plane-wave PAW code, using MS2, a meta-GGA functional, with spin. DFT starts from a learned potential's guess (PET-MAD or PET-OMat) where that lies near the starting structure, and from the starting structure too where the guess goes far. A few collinear magnetic orders are tried wherever a moment survives, and the relaxation keeps the starting symmetry unless such an order lowers it. All this is at 0 K, for perfectly ordered crystals, without zero-point energy, spin–orbit coupling, a Hubbard U or long-range dispersion forces. VASP gives the energies, forces and stresses, and our own optimiser moves the atoms and the cell, with the stress corrected for the finite cutoff. In our tests, runs on one structure settled in states up to 0.17 eV per atom apart, and volumes were up to 8% too small.", "caveats": ["Spin–orbit coupling, which is left out, may narrow or close this gap. In our tests on 202 insulators with thallium, pooled over methods from PBE and r²SCAN to hybrids and G₀W₀, it took 0.15 eV off the gap in the median, and up to 1.0."]}, "structure": {"cell": {"a": 5.221, "b": 11.391, "c": 13.593}, "sites": [["Tl", "8j", 0.2422, 0.3774, 0], ["Cu", "8g", 0, 0.2688, 0.25], ["Sn", "4a", 0, 0, 0.25], ["S", "16k", 0.238, 0.1297, 0.1432]], "relaxed_in": "MS2", "starting_structure": "a measured one from the Crystallography Open Database", "before_relaxation": {"space_group": "Ibam", "cell": {"a": 5.379, "b": 11.268, "c": 13.413}, "sites": [["Tl", "8j", 0.2345, 0.3784, 0], ["Cu", "8g", 0, 0.2809, 0.25], ["Sn", "4a", 0, 0, 0.25], ["S", "16k", 0.2309, 0.1283, 0.1415]]}}, "values": {"volume_Å3_per_atom": 22.45, "density_g_per_cm3": 6.43, "formation_energy_eV_per_atom": -0.29, "band_gap_eV": 0.23, "least_direct_gap_eV": 0.71, "magnetic_order": "none"}, "measured": ["Measured at 175 K: a = 5.379 Å, b = 11.268 Å and c = 13.413 Å (McGuire et al., Chemistry of Materials, 2005; COD 4000522). The relaxed volume is 0.6% smaller. In the measured cell, the relaxed fractional coordinates put every atom within 0.14 Å of its measured place. One Cu atom's 2 nearest Cu in the measured crystal lie at a mean of 2.78 Å, and in the relaxed one the same atoms lie at a mean of 2.65 Å. Either the calculation or the measurement may be at fault, since published coordinates are often much less sure than the cell."], "notes_on_the_results": {"notes": ["Relaxed Tl₂Cu₂SnS₄: space group Ibam, 18 atoms in the primitive cell, 22.45 Å³ per atom, 6.43 g/cm³", "Neighbours: Tl has 8 S at 3.24 to 3.47 Å and 4 Tl (1 at 3.77, 1 at 3.88 and 2 at 3.90 Å) [TlS₈ cube]. Cu has 4 S (2 at 2.31 and 2 at 2.48 Å) and 2 Cu at 2.65 Å [CuS₄ tetrahedron, angles 101 to 120°]. Sn has 4 S at 2.42 Å [SnS₄ tetrahedron, angles 105 to 118°]. S has 2 Cu at 2.31 and 2.48 Å, 1 Sn at 2.42 Å and 4 Tl at 3.24 to 3.47 Å. The shortest Cu–Sn distance is 3.06 Å, Tl–Cu 3.83 Å and Tl–Sn 3.91 Å.", "Formation energy: −0.290 eV per atom, from hcp Tl (space group P6_3/mmc), fcc Cu (space group Fm-3m), white Sn (space group I4_1/amd; MS2 puts this form 43 meV per atom lower than grey Sn) and orthorhombic S₈ (space group Fddd).", "Magnetism: no moments survive from a start with parallel spins.", "Band gap (MS2): 0.23 eV, indirect, from a point near k = (0.36, 0, 0) to Γ. The least direct gap is 0.71 eV, at Γ. Spin–orbit coupling, which is left out, may narrow or close this gap. In our tests on 202 insulators with thallium, pooled over methods from PBE and r²SCAN to hybrids and G₀W₀, it took 0.15 eV off the gap in the median, and up to 1.0. Here k is in the reciprocal axes of the conventional cell."]}, "run_times": {"this_calculation": ["VASP, MS2 single point (18 atoms, 12 k-points, spin-polarised, light settings): 11 min on 4 vCPUs (AMD EPYC).", "VASP, MS2 single point (18 atoms, 96 k-points): 7.5 min on 16 vCPUs (Intel Xeon).", "The learned potential PET-OMat, finite-difference Hessian to precondition DFT's relaxation, 2 runs (18 atoms): 10 to 13 s each on 4 vCPUs.", "VASP, MS2 relaxation, 2 runs (18 atoms): 16 min (72 k-points, 3 steps) and 24 min (24 k-points, 4 steps) on 16 vCPUs (AMD EPYC).", "VASP, MS2 single point with band energies (18 atoms, 72 k-points, bands at 99 k-points): 29 min on 16 vCPUs (AMD EPYC).", "Together these used 21 vCPU-hours."]}}